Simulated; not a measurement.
{"formula": "SrMgAsI", "space_group": "R-3m", "property": "relaxed structure and formation energy", "method": {"name": "r²SCAN+rVV10", "program": "dft", "known_error": "On layered crystals in our tests, it missed measured formation enthalpies by 0.08 eV per atom and volumes by 1.9% on average. Its competing phases and elements may have used any of our builds. Put on one zero, their energies agreed within 0.13 meV per atom in nine of ten, but about one magnetic run in fifty ended in another state."}, "notes": ["The values with spin–orbit coupling rest on a further run, with no atom moved. All the others leave it out.", "The hull is built from a list of measured and predicted phases of these elements, in the same method. Most of those were relaxed by a learned potential and then loosely by DFT, which in a few left the potential's cell as it was.", "Our list of phases has no other structure of this formula, so none was compared.", "The gap in r²SCAN+rVV10 is typically 20 to 30% too narrow, by our tests.", "With spin–orbit coupling a gap in r²SCAN+rVV10 is usually too narrow, so it needn't be nearer the real one than the gap without."], "values": {"formation_energy_eV_per_atom": -1.433, "energy_above_hull_meV_per_atom": 21, "cohesive_energy_eV_per_atom": 3.5, "band_gap_eV": 2.13, "gap_is_direct": false, "least_direct_gap_eV": 2.66, "density_g_per_cm3": 4.11, "volume_Å3_per_atom": 31.72, "magnetic_order": "none", "formation_energy_with_spin_orbit_eV_per_atom": -1.427, "band_gap_with_spin_orbit_eV": 2.02, "least_direct_gap_with_spin_orbit_eV": 2.63, "dimensions_of_bonding": 2, "is_polar": false, "nearest_neighbours_Å": {"Mg–As": 2.7, "Sr–As": 3.22, "Sr–I": 3.23}, "neighbours": {"Sr": "3 As at 3.22 Å and 3 I at 3.23 Å [SrAs₃I₃ octahedron]", "Mg": "4 As at 2.70 Å [MgAs₄ tetrahedron]", "As": "4 Mg at 2.70 Å and 3 Sr at 3.22 Å", "I": "3 Sr at 3.23 Å"}, "shortest_distances_of_other_pairs_Å": {"Mg–Mg": 3.2, "Sr–Mg": 3.75}, "lowest_mixture_of_other_formulas": [{"formula": "SrMg2As2", "space_group": "P-3m1", "share_of_atoms": 0.625, "formation_energy_eV_per_atom": -1.161, "structure_is_from": "the Materials Project"}, {"formula": "SrI2", "space_group": "Pnma", "share_of_atoms": 0.375, "formation_energy_eV_per_atom": -1.944, "structure_is_from": "the Materials Project"}], "energy_above_that_mixture_meV_per_atom": 21}, "structure": {"cell": {"a": 4.468, "c": 44.023}, "sites": [["Sr", "6c", 0, 0, 0.0834], ["Mg", "6c", 0, 0, 0.3118], ["As", "6c", 0, 0, 0.3731], ["I", "6c", 0, 0, 0.2057]], "relaxed_in": "r²SCAN+rVV10", "before_relaxation": {"source": "a calculated one from the Alexandria database", "space_group": "R-3m", "cell": {"a": 4.524, "c": 46.712}, "sites": [["Sr", "6c", 0, 0, 0.0793], ["Mg", "6c", 0, 0, 0.313], ["As", "6c", 0, 0, 0.3712], ["I", "6c", 0, 0, 0.2123]]}}, "notes_on_the_results": {"notes": ["DFT reaches this structure both by itself and after a learned potential has taken the relaxation's first steps. No distortion of lower symmetry was looked for, except any that an order of spins or orbitals brings, so the crystal may be unstable against one.", "Through its 3 As and 3 I, Sr shares edges with 6 Sr and 3 Mg, and corners with 6 Mg. Through its 4 As, Mg shares edges with 3 Sr and 3 Mg, and corners with 6 Sr and 6 Mg (Mg–As–Mg 112°).", "The strongest bonds, judged by their lengths, form layers, and the shortest contact between those is I–I at 4.30 Å.", "The formation energy is relative to fcc Sr (ferromagnetic in r²SCAN+rVV10, unlike the real metal; the moments lower that metal by about 8 meV per Sr atom), hcp Mg, grey As and solid I₂.", "No moments survive from a start with parallel spins.", "The band gap is indirect, from Γ to the zone-boundary point k = (0, 0.5, 1). The least direct gap lies at the zone-boundary point k = (0, 0.5, 1). Here k is in the reciprocal axes of the conventional cell."]}, "run_times": {"relaxation_and_ground_state": ["The learned potential PET-MAD, first guess at the structure, which DFT may not use (8 atoms): 11 s on 4 vCPUs (AMD EPYC).", "r²SCAN+rVV10 single point, 3 runs (8 atoms): from 4 s (25 k-points) to 6 s (49 k-points, spin-polarised) on 4 vCPUs (AMD EPYC), summing to 15 s.", "r²SCAN+rVV10 relaxation, 2 runs (8 atoms, 6 steps): 7 s (25 k-points) and 8 s (49 k-points) on 4 vCPUs (AMD EPYC).", "r²SCAN+rVV10 relaxation (8 atoms, 169 k-points, 2 steps): 3 s on 16 vCPUs (AMD EPYC).", "r²SCAN+rVV10 single point with band energies, 2 runs (8 atoms, 49 k-points): 7 s (bands at 20 k-points) and 12 s (bands at 42 k-points) on 4 vCPUs (AMD EPYC).", "r²SCAN+rVV10+SOC single point with band energies, 2 runs (8 atoms, 25 k-points): 4 s (bands at 8 k-points) and 9 s (with a search for the band edges over many further k-points) on 16 vCPUs.", "Together these used 8.3 vCPU-minutes."]}}